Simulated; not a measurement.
{"formula": "ScAg2In", "space_group": "Fm-3m", "property": "surface energy and work function", "of": {"face": "(1 1 1)", "termination": "half a plane of In, with Ag at 0.97 Å beneath it as cut"}, "method": {"name": "r²SCAN on a slab", "program": "dft"}, "notes": ["The cut leaves half of one plane on each side, and a face that ends in a whole plane can have very different values.", "The cut breaks 20.3 Ag–In (2.92 Å), 15.3 Ag–Ag (3.37 Å), 15.3 Sc–In (3.37 Å) and 10.2 Sc–Ag (2.92 Å) bonds per nm², for the two new faces together.", "The slab is bare and stoichiometric. A learned potential (PET-OMat) chose its cut and starting positions, from which r²SCAN relaxed it."], "caution": "Some of these results are doubtful; see the notes after them.", "values": {"surface_energy_J_per_m2": null, "work_function_eV": null}, "structure": {"cell": {"a": 6.74}, "sites": [["Sc", "4a", 0, 0, 0], ["Ag", "8c", 0.25, 0.25, 0.25], ["In", "4b", 0.5, 0.5, 0.5]], "relaxed_in": "r²SCAN", "starting_structure": "a measured one from the Crystallography Open Database", "slab": {"atoms": 32, "thickness_A": 15.6, "surface_cell": {"a": 4.77, "b": 8.25, "gamma": 90.0}}}, "ground_state": {"method": "r²SCAN", "program": "dft", "energy_above_hull_meV_per_atom": 0, "magnetic_order": "none"}, "notes_on_the_results": {"notes": ["More than 3.5 Å below the face, neighbouring atoms move 0.5 Å against each other as the slab relaxes, so it may no longer be a piece of this crystal. So its figures are unreliable, and none is given as a value."], "on_the_method": {"known_error": "None applies, since it gives no value."}}, "run_times": {"this_property": ["The learned potential PET-OMat, first guess at the structure, which DFT may not use (4 atoms): 10 s on 4 vCPUs (Intel Xeon).", "The learned potential PET-OMat, screening and relaxations of candidate slabs, 3 runs (at most 112 atoms): from 37 s (1 face) to 68 s (8 faces) on 16 vCPUs, summing to 2.4 min.", "r²SCAN relaxation in a fixed cell (28 atoms, 48 k-points, cell with vacuum, 3 steps): 71 s on 4 vCPUs (Intel Xeon 6975P-C).", "r²SCAN relaxation in a fixed cell, 4 runs (cell with vacuum): from 14 s (16 atoms, 64 k-points, 5 steps) to 68 s (40 atoms, 32 k-points, 5 steps) on 16 vCPUs (AMD EPYC), summing to 2.4 min.", "r²SCAN single point, 6 runs: from 17 s (16 atoms, 144 k-points, cell with vacuum) to 73 s (40 atoms, 72 k-points, cell with vacuum) on 16 vCPUs (AMD EPYC), summing to 4.1 min.", "r²SCAN single point, 4 runs: from 31 s (4 atoms, 2,448 k-points) to 3.6 min (8 atoms, 1,428 k-points) on 4 vCPUs, summing to 6.2 min.", "Together these used 2.9 vCPU-hours.", "These runs were for 5 cuts of its faces together."]}}